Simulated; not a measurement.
{"formula": "V5W4Al", "space_group": "P4/mmm", "property": "magnetic ground state among collinear orders", "method": {"name": "r²SCAN", "program": "dft", "known_error": "On metals of V to Ni other than oxides and halides in our tests, it told rightly whether a magnet has a net moment or is an antiferromagnet in 82 of 96, made strong magnets' net moments 14% too large on average, and gave moments to 13 of 22 that have no magnetic order. Its competing phases and elements may have used any of our builds. Put on one zero, their energies agreed within 0.13 meV per atom in nine of ten, but about one magnetic run in fifty ended in another state."}, "notes": ["The moments are spins alone, and a site's is that within a sphere whose radius is about 0.4 of its atom's shortest bond.", "A label such as V2 counts that element's sites, in the structure's order.", "The values with spin–orbit coupling rest on a further run, with no atom moved and the spins started along c. All the others leave it out.", "Plain r²SCAN's moments in the antiferromagnetic metals that we tested were about right where the measured ones are large, but 1 to 2 μB too high where those are about 2 μB or less. Plain r²SCAN also gives moments, small or large, to many metals that have no magnetic order."], "caution": "Some of these results are doubtful; see the notes after them.", "structure": {"cell": {"a": 3.101, "c": 15.024}, "sites": [["V", "1a", 0, 0, 0], ["V", "2g", 0, 0, 0.2017], ["V", "2g", 0, 0, 0.3983], ["W", "2h", 0.5, 0.5, 0.1014], ["W", "2h", 0.5, 0.5, 0.3051], ["Al", "1d", 0.5, 0.5, 0.5]], "relaxed_in": "r²SCAN", "starting_structure": "a calculated one from the Alexandria database"}, "values": {"magnetic_order": "antiferromagnetic", "kind_of_order_is_decided_in_this_method": true, "net_moment_μB_per_formula_unit": 0.0, "site_moments_μB": {"V2": [0.09, -0.09], "V3": [0.71, -0.71], "W2": [0.08, -0.08]}, "with_spin_orbit": {"sizes_of_spin_moments_μB": {"V": {"from": 0.0, "to": 0.69}}}, "without_it_on_the_same_k_points": {"sizes_of_spin_moments_μB": {"V": {"from": 0.0, "to": 0.72}}}, "list_of_orders": [{"order": "the ground state's order (spins opposed in all of the V3–V3 pairs at 3.01 Å)", "energy_meV_per_magnetic_atom": -4.5}, {"order": "no moments", "energy_meV_per_magnetic_atom": 0}]}, "ground_state": {"method": "r²SCAN", "program": "dft", "energy_above_hull_meV_per_atom": 51}, "notes_on_the_results": {"notes": ["By their coarse meshes of k-points, the list's energies can be several meV off.", "Spins are opposed in all of the V3–V3 pairs at 3.06 Å and in none at 3.10 Å. The spins form alternating (001) layers, 3.1 to 12.0 Å apart. DFT often gives a metal weak moments that the real one lacks, so this one's may not be real.", "This is the lowest state found from ten collinear starts. The list's distances and energies, per magnetic atom, are from rougher runs with fewer k-points, on the structure relaxed from parallel spins. With the two compared states relaxed and with the full k-points, this state lies 6.8 meV per magnetic atom below the state without moments. The atoms that count as magnetic here are 2/5 of the V."]}}